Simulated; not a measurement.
{"formula": "Mn3CrO8", "space_group": "R-3m", "property": "Bader charges", "method": {"name": "r²SCAN+U+rVV10 (U = 1.7 eV on Mn and 1 eV on Cr), with Bader's analysis of the density", "program": "our DFT code", "known_error": "In our tests on over 100 crystals, our DFT code's and VASP's mean charges of an element differed by 0.01 e in the median, and by about 0.3 e at most, in perchlorates, where our DFT code's match a calculation with all the electrons."}, "notes": ["A Bader charge is not an oxidation state: in a salt it's usually smaller, and in an alloy it also counts how the atoms share the space.", "Our own script averages the atoms' charges, and gives any maximum of the density on a bond between two like atoms of a non-metal or metalloid to those atoms.", "The remaining notes are on the crystal's structure and ground state.", "In our tests on oxides, the gap in r²SCAN with a U missed measured ones by 0.5 eV on average, and was about as often too wide as too narrow.", "r²SCAN+U+rVV10 can choose the wrong magnetic order, or give one to a crystal that really has none."], "caution": "The crystal's structure or ground state is in some doubt; see the notes after the results.", "values": {"mean_charges_e": {"Mn": 2.0, "Cr": 2.07, "O": -1.01}, "mean_basin_volumes_Å3": {"Mn": 6.8, "Cr": 6.8, "O": 12.3}}, "structure": {"cell": {"a": 5.744, "c": 13.197}, "sites": [["Mn", "9d", 0.5, 0, 0.5], ["Cr", "3b", 0, 0, 0.5], ["O", "6c", 0, 0, 0.2384], ["O", "18h", 0.1659, 0.8341, 0.0955]], "relaxed_in": "r²SCAN+U+rVV10 (U = 1.7 eV on Mn and 1 eV on Cr)", "starting_structure": "a calculated one from the Alexandria database"}, "ground_state": {"method": "r²SCAN+U+rVV10", "program": "our DFT code", "energy_above_hull_meV_per_atom": 119, "magnetic_order": "ferromagnetic", "kind_of_order_is_decided_in_this_method": false}, "notes_on_the_results": {"notes": ["The remaining notes are on the crystal's structure and ground state.", "Another structure of this formula, one from the Materials Project in space group P6_3mc, lies 44 meV per atom below the crystal.", "The magnetic order is undecided, since the lowest states are too close to rank with confidence.", "The gap depends on the order: in r²SCAN+U+rVV10 and on the same k-points, another state, with opposed spins and no net moment, has a gap that is 0.10 eV wider."]}, "run_times": {"this_property": ["Our DFT code, r²SCAN+U+rVV10 single point with Bader charges (12 atoms, 400 k-points, spin-polarised): 9 s on 16 vCPUs (AMD EPYC)."]}}